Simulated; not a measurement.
{"formula": "Li5TlO4", "space_group": "P4_2/nmc", "property": "point defect", "of": {"defect": "interstitial O"}, "method": {"name": "HSE06 supercell at one k-point, with the atoms held where r²SCAN left them after a search in PBEsol, and corrected for its size", "program": "VASP 6.6.1, with our DFT code for the band gap and the permittivities, and pydefect 0.10.1 for the correction"}, "notes": ["Charges from +2 to −2 were calculated, in a supercell of 160 atoms whose images lie 9.4 Å apart. There, at one mean-value k-point, away from Γ, VASP relaxed 17 defect structures with PBEsol, and then, with r²SCAN, the best at each charge that the defect held. A relaxation stops, often at its first step in the second functional, once it is predicted to gain under 4 meV more in the first or 8 meV in the second, and that gain is counted. One that runs out of steps may have up to 50 meV left. The size correction (after Kumagai and Oba) uses a static permittivity of 9.1 to 12.4 by axis.", "VASP then ran HSE06 on six of the defect's structures and on the perfect cell, with the atoms held. Those are the states that were stable in r²SCAN or might become so, and the hybrid hasn't tested any other charge. The valence-band top is the perfect cell's highest level, moved by r²SCAN's step from its k-point to the true top, and the gap of 3.3 eV is HSE06's by our DFT code. These values leave out spin–orbit coupling, which hardly changes the ground state's gap.", "Only its likeliest places were calculated, so a lower one may have been missed.", "The remaining notes are on the crystal's structure and ground state.", "The gap in r²SCAN is typically 20 to 30% too narrow, by our tests."], "caution": "Some of these results are doubtful; see the notes after them.", "structure": {"origin_choice": 2, "cell": {"a": 13.197, "c": 4.707}, "sites": [["Li", "2a", 0.75, 0.25, 0.75], ["Li", "2b", 0.75, 0.25, 0.25], ["Li", "4d", 0.25, 0.25, 0.1543], ["Li", "8f", -0.0113, 0.0113, 0.25], ["Li", "8f", 0.1204, 0.8796, 0.25], ["Li", "16h", 0.11, 0.1413, 0.6849], ["Tl", "8g", 0.25, 0.5231, 0.7113], ["O", "8g", 0.25, 0.1338, 0.9117], ["O", "8g", 0.25, 0.6359, 0.0238], ["O", "16h", 0.0101, 0.1143, 0.9699]], "relaxed_in": "r²SCAN", "starting_structure": "a measured one from the Crystallography Open Database"}, "values": {"stable_charges": null, "transition_levels": null}, "ground_state": {"method": "r²SCAN", "program": "our DFT code", "energy_above_hull_meV_per_atom": 0, "magnetic_order": "none"}, "notes_on_the_results": {"notes": ["Its levels in HSE06 aren't settled, since not every run finished soundly.", "Counting from the valence-band top, the study from r²SCAN's energies, in the same gap, has (+1/0) at 1.22 eV; (0/−1) at 2.61 eV; (−1/−2) at 2.91 eV.", "These further numbers aren't settled. By HSE06's own states, at +1, 0, −1 and −2, (+1/0) lies 1.29 eV above the valence-band top, the metastable (−1/−2) lies 0.46 eV below the conduction-band bottom and (0/−2) lies 0.46 eV below the conduction-band bottom."], "on_the_method": {"known_error": "This sort of defect wasn't checked systematically, but donors' levels deeper than 0.1 eV were 0.3 eV from measured ones on average, and anion vacancies' 0.5 eV."}}, "run_times": {"this_property": ["Our DFT code, HSE06 single point with band energies (80 atoms, 12 k-points, bands at 2 k-points): 6.7 min on 32 vCPUs (Intel Xeon).", "Our DFT code, r²SCAN single point with band energies (80 atoms, 32 k-points, bands at 4 k-points): 31 s on 16 vCPUs (Intel Xeon).", "Our DFT code, r²SCAN DFPT Γ-point phonons, permittivity and Born charges with their ground state (80 atoms, 16 k-points, further k-points of its own for the field's response): 6.9 min on 16 vCPUs (Intel Xeon).", "pydefect, finite-size charge corrections, 29 runs: 2 to 19 s each on 4 vCPUs, summing to 2.7 min.", "Its runs, timed or not, include those on the perfect crystal, and the semilocal search for the defect's structures."]}}